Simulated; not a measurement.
{"formula": "Cs2GeO3", "space_group": "P2_1/c", "property": "band gap", "method": {"name": "HSE06, without phonons or spin–orbit coupling, but for the values that name the coupling", "program": "dft", "known_error": "In our tests on crystals other than halides to which it gave 4 to 6 eV, HSE06 missed 14 measured band gaps by 0.4 eV on average, nearly always too narrow, and 28 edges of absorption by as much, either way."}, "structure": {"cell": {"a": 6.987, "b": 14.222, "c": 17.476, "beta": 108.01}, "sites": [["Cs", "4e", -0.0051, 0.1087, 0.4158], ["Cs", "4e", 0.1112, 0.1224, 0.8634], ["Cs", "4e", 0.1261, 0.691, 0.3042], ["Cs", "4e", 0.2801, 0.5868, 0.5298], ["Cs", "4e", 0.3499, 0.5119, 0.7818], ["Cs", "4e", 0.4479, 0.6572, 0.9906], ["Ge", "4e", 0.1616, 0.1301, 0.6347], ["Ge", "4e", 0.2693, 0.151, 0.1036], ["Ge", "4e", 0.4547, 0.244, 0.2834], ["O", "4e", 0.068, 0.5962, 0.8566], ["O", "4e", 0.1062, 0.0622, 0.1109], ["O", "4e", 0.1202, 0.2423, 0.5825], ["O", "4e", 0.2744, 0.0551, 0.5837], ["O", "4e", 0.2978, 0.7296, 0.6644], ["O", "4e", 0.306, 0.1947, 0.3359], ["O", "4e", 0.3297, 0.15, 0.7354], ["O", "4e", 0.3978, 0.1357, 0.0346], ["O", "4e", 0.4573, 0.1692, 0.2002]], "relaxed_in": "r²SCAN", "starting_structure": "a measured one from the Crystallography Open Database"}, "values": {"band_gap_eV": 4.78, "gap_type": "direct", "valence_top_at": "Γ", "conduction_bottom_at": "Γ", "least_direct_gap_eV": 4.78, "band_gap_with_spin_orbit_eV": 4.78}, "ground_state": {"method": "r²SCAN", "program": "dft", "energy_above_hull_meV_per_atom": 0, "band_gap_eV": 3.81, "magnetic_order": "none"}, "notes_on_the_results": {"notes": ["Spin–orbit coupling doesn't change the gap in r²SCAN on this structure, and so is taken not to change HSE06's."]}, "run_times": {"this_property": ["HSE06 single point (72 atoms, 4 k-points): 55 s on 32 vCPUs (Intel Xeon).", "r²SCAN+SOC single point with band energies (72 atoms, 6 k-points, with a search for the band edges over many further k-points): 89 s on 16 vCPUs (AMD EPYC).", "Together these used 53 vCPU-minutes.", "Of these, the runs added for a study of the band edges with spin–orbit coupling (methods run: r²SCAN+SOC) used 24 vCPU-minutes.", "A calculation may also rest on runs that weren't added for it."]}}